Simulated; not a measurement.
{"material": "amorphous As₂₀Se₈₀", "family": "selector and phase-change alloys", "design": {"base": "Se", "second": "As", "second_percent": 20, "third": null, "third_percent": 0, "fourth": null, "fourth_percent": 0}, "nominal_atomic_percent": {"As": 20.0, "Se": 80.0}, "method": "One cell of this glass, which learned potentials quenched from the melt and DFT then relaxed. One cell's values scatter about the glass's. The melts were cooled under a load, which was chosen to bring six trial glasses near their measured densities. So fast a quench leaves more disorder than a real glass has, and the composition may really crystallise or unmix. VASP then calculated the cells in r²SCAN+rVV10 at one k-point, without spin. A cell counts as relaxed if no force is over 0.15 eV/Å. A learned potential proposes how the ions follow a strain or a field, and directions in which it slides are pinned. That can leave one cell's modulus a fifth too high. The moduli are Voigt's averages, an upper bound. Neighbours are counted within 0.4 Å of the sum of their covalent radii but not across four-membered rings, and their means are over the atoms. The mean bond length averages each kind of bond's median. The formation energy is from the elements' crystals and molecules, whose runs had their own cutoff and k-meshes, with no correction. The electrons' responses are plain r²SCAN's. The spectrum is of independent electrons on a finer mesh, with the empty bands raised by HSE06's shift. Tauc's line is fitted where α is 100,000 to 400,000 per cm. The index is at 1550 nm, from that spectrum alone. The index leaves out the defects' absorption, below the Tauc gap or under 0.25 eV in r²SCAN. A nearly gapless cell's index can be a fifth from the others'.", "check_against_measurements": {"summary": "Against measurements on chalcogenide films and glasses, this method's mean error, and its root-mean-square error in a change, were: density 3% low and 4% (32 cases, and 1 with no value); Young's modulus 14% low and 20% (32 cases); index 7% high and 11% (18 cases); dielectric constant κ 4% high and 24% (8 cases, and 2 with no value); Tauc gap 22% low and 29% (27 cases). Over amorphous materials of all sorts, they were 1% high and 2% for 50 bond lengths, and 1% high and 13% for 53 coordination numbers. Between like materials the Tauc gap did no better than predicting no change. There were too few cases to judge dielectric constant κ. No formation energy or thermal conductivity was compared.", "properties": {"density": {"bar": "met", "least_change_taken_as_resolved": "10%"}, "Young's modulus": {"bar": "missed, with an error in a change of 20%, against a bar of 13% and 44% for predicting no change", "least_change_taken_as_resolved": "22%"}, "refractive index": {"bar": "missed, with an error in a change of 11%, against a bar of 3.5% and 22% for predicting no change", "least_change_taken_as_resolved": "13%"}, "mean bond length": {"bar": "missed, with an error in a change of 2.7% among films, against a bar of 2% and 22% for predicting no change", "least_change_taken_as_resolved": "4%"}, "mean coordination number": {"bar": "missed, with an error in a change of 13% (15% among films), against a bar of 10% and 69% for predicting no change", "least_change_taken_as_resolved": "17%"}}, "failed": {"Tauc gap, between like materials": "an error in a change of 29%, against a bar of 9% and 24% for predicting no change"}}, "atoms_in_the_cell": {"As": 20, "Se": 80}, "density_g_per_cm3": 4.298, "youngs_modulus_gpa": 12.314, "mean_coordination": 2.2, "mean_bond_length_angstrom": 2.397, "formation_energy_ev_per_atom": 0.025, "static_dielectric_constant": 8.857, "refractive_index": 2.697, "tauc_gap_ev": 1.625, "bulk_modulus_gpa": 10.042, "shear_modulus_gpa": 4.752, "electronic_dielectric_constant": 7.099, "hse06_gap_between_levels_at_gamma_ev": 1.74, "failures": [], "structure_from_the_learned_potential": {"cubic_cell_side_angstrom": 14.413, "positions_angstrom": {"As": [[9.877, 2.043, 6.545], [11.249, 12.655, 6.273], [1.741, 6.634, 3.442], [6.137, 12.128, 2.008], [5.024, 4.24, 1.862], [3.241, 7.045, 9.315], [6.336, 5.434, 10.595], [7.576, 8.768, 8.423], [13.554, 10.846, 7.603], [1.817, 2.984, 2.192], [11.824, 9.621, 3.856], [4.826, 8.946, 2.864], [9.694, 7.774, 12.069], [11.636, 8.131, 0.654], [8.02, 9.337, 0.117], [6.182, 2.517, 6.013], [2.864, 0.801, 6.394], [7.794, 6.095, 1.834], [12.652, 12.895, 3.048], [14.175, 2.282, 12.942]], "Se": [[0.907, 9.823, 3.268], [13.849, 8.884, 4.945], [6.224, 5.406, 3.568], [9.875, 9.553, 9.142], [6.114, 5.597, 0.165], [3.55, 13.187, 7.486], [0.143, 12.543, 6.186], [9.304, 4.134, 1.819], [8.151, 2.48, 3.009], [1.696, 1.369, 10.372], [3.43, 7.955, 4.596], [14.179, 6.213, 8.272], [7.765, 11.069, 3.52], [3.808, 1.782, 11.412], [0.548, 9.16, 13.853], [2.376, 11.866, 5.948], [11.95, 13.757, 13.337], [9.204, 6.464, 7.614], [4.079, 11.252, 2.883], [14.221, 10.454, 1.278], [2.352, 4.324, 4.135], [13.582, 12.463, 9.383], [0.37, 4.552, 0.918], [6.455, 11.051, 10.45], [10.506, 4.228, 5.674], [6.401, 10.085, 5.137], [10.406, 10.485, 5.57], [3.054, 12.785, 11.45], [5.063, 7.013, 7.716], [2.888, 6.429, 1.317], [11.086, 11.989, 1.367], [13.488, 12.008, 12.889], [8.916, 0.457, 14.198], [11.099, 14.139, 4.397], [6.361, 10.83, 8.064], [7.683, 14.0, 12.344], [6.21, 10.946, 14.311], [11.052, 7.864, 7.97], [9.85, 10.258, 13.367], [7.835, 2.347, 7.787], [6.698, 3.136, 11.263], [13.549, 0.302, 1.721], [3.487, 2.038, 13.717], [9.122, 0.279, 10.615], [10.708, 7.464, 3.82], [13.089, 1.195, 7.649], [2.198, 13.052, 13.67], [13.229, 7.581, 13.381], [12.552, 11.053, 10.998], [0.314, 1.516, 3.434], [3.914, 14.291, 0.218], [6.284, 2.125, 1.659], [0.977, 3.492, 9.75], [4.094, 0.636, 4.301], [0.041, 8.176, 9.55], [9.061, 13.09, 7.244], [7.934, 8.111, 6.141], [10.305, 6.439, 14.025], [4.3, 2.305, 7.578], [8.217, 3.491, 13.018], [2.02, 5.947, 7.527], [12.452, 3.323, 4.673], [13.883, 3.119, 6.549], [6.233, 0.27, 5.179], [1.149, 9.614, 8.064], [4.934, 9.534, 11.349], [9.131, 13.309, 1.515], [9.665, 12.679, 9.493], [7.343, 7.903, 12.629], [6.331, 5.083, 8.175], [13.86, 4.144, 11.481], [9.681, 5.593, 10.56], [11.122, 2.018, 8.63], [12.876, 3.36, 0.267], [10.232, 3.707, 11.812], [12.443, 1.057, 11.81], [2.833, 10.58, 10.835], [3.391, 8.648, 0.905], [12.358, 6.555, 2.415], [3.907, 5.332, 10.845]]}}, "structure_relaxed_by_dft": {"cubic_cell_side_angstrom": 14.454, "positions_angstrom": {"As": [[9.688, 2.564, 6.444], [11.137, 12.981, 6.248], [2.142, 6.549, 2.484], [5.905, 12.109, 2.321], [5.613, 4.386, 2.814], [2.985, 7.123, 9.143], [6.169, 5.868, 10.463], [7.518, 8.894, 8.506], [13.662, 10.633, 7.565], [1.074, 3.058, 1.885], [12.171, 10.038, 3.995], [5.19, 8.629, 2.597], [9.183, 7.957, 12.286], [11.672, 8.239, 0.569], [7.741, 9.48, 0.23], [6.095, 2.375, 6.345], [3.001, 0.642, 6.512], [8.762, 5.673, 2.936], [12.459, 13.287, 2.844], [14.385, 2.434, 12.392]], "Se": [[1.042, 9.906, 3.245], [14.096, 8.817, 4.825], [7.295, 4.643, 4.544], [9.823, 9.534, 9.278], [6.852, 5.937, 1.43], [3.294, 12.886, 7.387], [14.305, 12.519, 6.118], [9.908, 3.731, 1.935], [8.533, 1.991, 2.711], [2.104, 0.936, 10.573], [3.924, 7.189, 4.026], [13.944, 6.445, 8.06], [7.753, 11.267, 3.702], [3.896, 1.917, 11.848], [0.735, 8.571, 14.09], [2.082, 11.929, 5.624], [12.112, 13.941, 12.929], [9.587, 5.763, 9.388], [4.091, 10.784, 3.134], [0.083, 10.284, 1.118], [1.881, 4.44, 3.686], [13.509, 12.316, 9.27], [14.401, 4.828, 0.622], [6.146, 11.064, 10.586], [10.327, 4.879, 6.019], [6.426, 9.879, 5.182], [10.737, 10.602, 5.816], [3.229, 12.93, 12.259], [4.907, 7.244, 7.672], [3.519, 5.993, 0.572], [11.278, 12.04, 1.078], [13.766, 12.254, 12.748], [8.622, 0.25, 14.215], [10.57, 14.035, 4.147], [6.24, 10.893, 8.217], [7.529, 14.153, 12.21], [5.983, 11.106, 0.077], [10.553, 7.54, 8.234], [9.437, 10.229, 13.081], [7.847, 2.645, 7.998], [6.564, 3.701, 11.481], [12.757, 0.806, 1.487], [3.185, 2.047, 14.059], [9.061, 0.304, 10.546], [10.763, 8.087, 3.677], [13.034, 1.444, 7.216], [2.51, 12.879, 0.119], [13.155, 7.627, 13.224], [12.83, 10.924, 11.095], [13.825, 1.996, 3.252], [4.04, 0.093, 0.682], [6.453, 2.338, 1.699], [1.72, 2.859, 9.289], [4.364, 0.591, 4.47], [14.405, 8.257, 9.482], [8.911, 13.067, 7.224], [7.923, 8.354, 6.159], [9.944, 6.756, 14.323], [4.557, 1.594, 8.064], [8.281, 4.093, 13.019], [1.734, 5.721, 7.577], [12.058, 3.882, 4.683], [13.752, 3.494, 6.325], [6.502, 0.218, 5.336], [1.342, 9.643, 8.153], [4.416, 9.668, 11.293], [9.059, 12.752, 1.05], [9.635, 12.735, 9.445], [6.856, 7.998, 12.955], [6.202, 5.307, 8.073], [14.363, 3.92, 10.51], [11.247, 5.313, 11.069], [11.096, 2.076, 8.37], [12.808, 3.671, 13.812], [10.192, 3.376, 11.817], [12.752, 1.041, 11.283], [2.511, 11.109, 11.072], [3.965, 8.298, 0.451], [12.268, 6.769, 2.416], [3.805, 5.639, 10.84]]}}, "run_times": ["melt and quench on a learned NEP in LAMMPS, and an anneal on PET-MAD-S 1.6, 6 runs (100 atoms): 1,060 to 1,112 s each on 4 vCPUs (AMD EPYC).", "r²SCAN+rVV10 relaxation in VASP, 6 runs (100 atoms): 702 to 1,807 s each on 16 vCPUs (AMD EPYC).", "r²SCAN response to a field in VASP, 4 runs (100 atoms): 1,516 to 2,771 s each on 16 vCPUs (AMD EPYC).", "r²SCAN+rVV10 force constants in VASP, 4 runs (100 atoms): 641 to 797 s each on 16 vCPUs (AMD EPYC, Intel Xeon).", "r²SCAN+rVV10 elastic constants in VASP, 6 runs (100 atoms): 670 to 1,295 s each on 16 vCPUs (AMD EPYC, Intel Xeon).", "HSE06 levels in VASP, 4 runs (100 atoms): 217 to 262 s each on 16 vCPUs (AMD EPYC).", "r²SCAN optical spectrum in VASP, 4 runs (100 atoms): 428 to 888 s each on 16 vCPUs (AMD EPYC)."]}